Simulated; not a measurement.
{"formula": "Ba2RhPdGe", "space_group": "P4/nmm", "property": "Bader charges", "method": {"name": "r²SCAN, with Bader's analysis of the density", "program": "our DFT code", "known_error": "In our tests on over 100 crystals, our DFT code's and VASP's mean charges of an element differed by 0.01 e in the median, and by about 0.3 e at most, in perchlorates, where our DFT code's match a calculation with all the electrons."}, "notes": ["Sites are numbered by element in the order of the structure's list, and are given only where an element's atoms differ by 0.05 e or more.", "A Bader charge is not an oxidation state: in a salt it's usually smaller, and in an alloy it also counts how the atoms share the space.", "Our own script averages the atoms' charges, and gives any maximum of the density on a bond between two like atoms of a non-metal or metalloid to those atoms.", "Electrons between the atoms, as in an electride, count as an atom's unless the density has a maximum there."], "structure": {"origin_choice": 2, "cell": {"a": 4.356, "c": 15.471}, "sites": [["Ba", "2c", 0.25, 0.25, 0.1757], ["Ba", "2c", 0.25, 0.25, 0.5972], ["Rh", "2a", 0.75, 0.25, 0], ["Pd", "2c", 0.25, 0.25, 0.3829], ["Ge", "2c", 0.25, 0.25, 0.9215]], "relaxed_in": "r²SCAN", "starting_structure": "a calculated one from the Alexandria database"}, "values": {"mean_charges_e": {"Ba": 1.17, "Rh": -0.6, "Pd": -1.38, "Ge": -0.36}, "charges_of_unlike_sites_e": {"Ba1": 1.21, "Ba2": 1.13}, "mean_basin_volumes_Å3": {"Ba": 30.6, "Rh": 20.3, "Pd": 38.8, "Ge": 26.4}}, "ground_state": {"method": "r²SCAN", "program": "our DFT code", "energy_above_hull_meV_per_atom": 52, "magnetic_order": "none"}, "run_times": {"this_property": ["Our DFT code, r²SCAN single point with Bader charges (10 atoms, 288 k-points): 34 s on 4 vCPUs (AMD EPYC)."]}}